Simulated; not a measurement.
{"material": "amorphous SiO₂/largely crystalline HfO₂ with an oxide layer of 50% La and 50% Ta", "family": "dipole layers between amorphous silica and largely crystalline hafnia", "design": {"dopant": "La", "codopant": "Ta", "share": 50}, "added_cations_1e14_per_cm2": {"La": 3.63, "Ta": 3.63}, "method": "Learned potentials made this structure. NEP89 quenched the two films, and PET-MAD relaxed them, and then, with every mass set to 25 u, melted the middle of the stack at 5000 K, held it at 3200 K for 4.5 ps, cooled it to 1400 K in 9 ps and then to 100 K, and relaxed it. r²SCAN at 500 eV (PAW, Γ point, dipole correction) then relaxed it for up to 12 steps, towards 0.12 eV/Å. Atoms tagged 0 stayed where the potentials put them, and those tagged 2 moved as one body. The undoped stacks' and crystalline oxides' values were calculated beforehand in the DFT code, with the same PAW files. A threshold shift is the vacuum step of a blank, which is the same stack with a layer of HfO₂, less this stack's.", "check_against_measurements": "This method missed its check: for six elements, differences between mean shifts were 0.32 V off, where 0.25 was allowed and predicting no change gives 0.44. That supports a large change's direction, and not its size. The other quantities are unchecked.", "limits": "There is no silicon channel, gate metal or fixed charge, and the layer was put at the interface by hand. The potentials have no explicit long-range electrostatics. PET-MAD's energies favour large dipoles more than r²SCAN's do, so it probably exaggerates differences between layers. The slab's free faces can set its gap. The melt's height is fixed by an assumed volume for each oxide, which the added thickness mostly repeats.", "note": "This is one small glass. Its step scatters from glass to glass by 0.6 to 1.2 V, depending on the layer, so only the mean of many is a prediction. A state's shares are as the DFT code divides it among the atoms, and another division would give other shares.", "zero_of_the_shifts": "The blank only adds HfO₂ to HfO₂, which should shift nothing, yet its vacuum step lies 0.26 ± 0.05 V from that of the stack with no layer, for an unknown cause. So the zero of these shifts is unsure by about that much, and those from the blank were mostly more negative than the measured ones.", "threshold_shift_of_all_cells_V": {"mean": -0.384, "standard_error": 0.066, "cells": 128, "mean_from_the_stack_with_no_layer": -0.119}, "r2SCAN": {"vacuum_step_hafnia_less_silica_eV": -1.335, "slab_gap_eV": 3.647, "highest_filled_state_shares": {"Si": 0.0, "O": 0.95, "Hf": 0.05, "Ta": 0.0, "La": 0.0}, "lowest_empty_state_shares": {"Si": 0.02, "O": 0.35, "Hf": 0.03, "Ta": 0.57, "La": 0.03}, "threshold_shift_V": -0.531, "largest_force_left_eV_per_angstrom": 0.105, "dopants": {"La": {"effective_coordination_number": 5.06, "oxygen_bond_angstrom": 2.42, "share_of_its_oxygens_on_Si": 0.53, "share_of_its_oxygens_on_Hf": 0.24}, "Ta": {"effective_coordination_number": 4.7, "oxygen_bond_angstrom": 1.916, "share_of_its_oxygens_on_Si": 0.45, "share_of_its_oxygens_on_Hf": 0.3}}, "Si_O_Si_bridges": 39, "oxygens_on_one_Si": 18, "O_O_bonds": 0}, "structure_from_the_learned_potentials": {"cell_angstrom": [10.5, 10.5, 30.0], "elements": "Si O O O O Si O Si O O O O O O O O Si O O O O Si Si O Si Si Si Si O O O O O O O O O Si O O O Si Si O O O Si O Si Si Si Si O O Si O O O O O O O Si Si O O Si Si O Si O O O O O O O Hf O O O O O O Hf Hf Hf Hf Hf Hf Hf O O Hf Hf Hf Hf Hf Hf Hf Hf Hf Hf O O O O O Hf O O O Hf O O Hf O O O O O O O O O O O O O Hf O O Hf O O O O O Hf O O O O O O O Ta O O La La O O O O O O O Ta O O La O Ta Ta O La O", "tags": "000001100110010111111111100010001000000110111110011101001001010011111110221112121112121112222121111112212212211121221112221222122211222211122112111111111111111111111111", "positions_angstrom": [[9.438, 1.567, 7.527], [3.667, 6.087, 7.686], [10.252, 8.343, 5.906], [7.912, 2.169, 7.68], [0.241, 3.894, 8.808], [0.073, 5.763, 16.933], [3.252, 0.474, 18.814], [0.986, 3.529, 7.435], [6.335, 0.138, 7.441], [6.903, 6.057, 11.789], [6.433, 1.286, 11.95], [3.45, 8.221, 9.21], [4.907, 9.695, 5.55], [1.507, 1.664, 11.167], [9.073, 8.654, 8.406], [0.079, 4.145, 13.736], [3.101, 6.865, 13.502], [6.03, 3.756, 11.161], [0.414, 5.009, 11.121], [2.655, 7.791, 14.769], [3.547, 10.408, 11.796], [6.27, 7.218, 10.801], [3.153, 0.196, 17.22], [1.918, 5.819, 13.113], [9.934, 4.841, 9.827], [6.342, 1.71, 7.796], [2.511, 9.424, 8.62], [1.383, 8.343, 6.11], [8.23, 8.57, 13.083], [2.467, 2.821, 7.557], [5.47, 8.047, 7.49], [5.261, 2.635, 6.98], [5.108, 4.222, 16.541], [9.355, 0.16, 6.746], [1.267, 4.969, 6.76], [10.402, 2.577, 6.671], [9.43, 6.233, 9.146], [3.481, 10.419, 5.961], [10.253, 1.352, 8.921], [1.562, 10.131, 9.718], [5.34, 6.495, 9.689], [2.72, 5.62, 6.44], [2.962, 1.437, 11.88], [8.524, 4.234, 10.389], [5.979, 1.814, 9.355], [5.554, 8.461, 11.516], [0.459, 5.34, 12.69], [7.583, 8.795, 6.161], [6.082, 9.27, 6.626], [5.654, 2.183, 10.869], [4.289, 9.094, 12.365], [9.049, 7.708, 9.682], [2.229, 6.995, 5.676], [9.782, 0.374, 11.355], [9.071, 9.065, 6.817], [2.196, 9.582, 5.391], [9.644, 6.284, 13.028], [1.453, 8.596, 7.716], [3.56, 4.339, 5.773], [7.512, 7.875, 10.072], [3.37, 10.364, 7.602], [9.922, 7.989, 11.033], [4.518, 7.212, 8.499], [3.714, 2.834, 6.46], [4.709, 0.109, 16.705], [7.948, 3.839, 12.89], [9.633, 7.914, 12.649], [7.396, 4.511, 11.51], [2.95, 2.027, 13.388], [0.453, 0.726, 10.292], [4.053, 2.294, 11.049], [3.457, 1.497, 5.53], [0.278, 9.816, 22.582], [3.782, 2.042, 22.791], [9.051, 2.516, 15.154], [9.062, 8.707, 20.988], [1.978, 8.694, 20.842], [7.281, 0.57, 24.171], [5.545, 3.499, 20.89], [7.276, 9.816, 22.584], [6.336, 2.014, 15.156], [1.128, 4.581, 16.689], [2.041, 3.444, 20.921], [5.528, 6.976, 24.602], [7.274, 4.72, 20.48], [3.78, 0.568, 24.17], [8.961, 2.2, 19.121], [7.103, 10.077, 20.533], [6.764, 5.145, 17.146], [2.029, 8.407, 23.067], [9.029, 3.16, 23.087], [9.027, 4.534, 24.556], [2.03, 1.72, 24.606], [8.996, 7.476, 19.42], [5.529, 8.406, 23.067], [0.242, 10.092, 20.466], [1.856, 2.054, 19.255], [3.809, 9.962, 20.498], [5.634, 7.347, 19.179], [3.974, 4.671, 20.407], [1.976, 7.568, 18.988], [7.278, 5.826, 24.181], [3.778, 5.827, 24.181], [5.523, 8.632, 20.945], [9.028, 6.975, 24.602], [5.527, 9.781, 24.534], [7.35, 9.91, 15.38], [2.027, 4.534, 24.556], [5.53, 3.158, 23.088], [6.152, 7.03, 16.904], [2.641, 6.499, 17.385], [3.125, 3.621, 18.649], [0.278, 5.826, 24.18], [7.424, 6.173, 18.924], [3.777, 4.566, 22.602], [0.28, 0.57, 24.17], [5.48, 0.604, 20.36], [5.583, 6.038, 20.761], [2.078, 5.955, 20.201], [0.278, 4.568, 22.6], [5.528, 4.535, 24.555], [7.279, 4.568, 22.601], [4.694, 5.527, 18.586], [0.279, 2.045, 22.791], [9.032, 9.779, 24.535], [2.028, 6.976, 24.6], [4.928, 9.265, 13.826], [3.779, 7.29, 22.785], [0.278, 7.289, 22.783], [9.029, 8.405, 23.067], [9.141, 5.962, 20.748], [8.934, 3.384, 20.901], [2.031, 3.159, 23.087], [9.03, 1.718, 24.609], [7.278, 7.289, 22.784], [7.281, 2.044, 22.792], [2.263, 9.36, 16.912], [3.028, 4.001, 15.336], [0.342, 4.79, 20.451], [5.532, 1.719, 24.609], [2.03, 9.781, 24.535], [0.191, 3.398, 19.015], [0.186, 8.634, 18.986], [3.774, 9.815, 22.582], [3.191, 7.892, 12.264], [2.361, 1.582, 16.911], [6.515, 0.69, 16.385], [7.555, 3.723, 18.651], [7.307, 8.698, 19.035], [4.907, 3.7, 14.163], [6.342, 7.724, 14.624], [3.852, 8.376, 19.061], [9.116, 5.196, 16.366], [10.479, 6.132, 18.545], [4.5, 6.139, 13.849], [7.648, 1.142, 17.825], [0.168, 7.288, 16.244], [8.793, 0.715, 20.483], [1.123, 8.725, 15.35], [0.341, 8.444, 13.57], [0.185, 0.94, 18.877], [8.204, 0.475, 13.042], [1.94, 0.745, 20.812], [8.78, 4.188, 14.599], [3.262, 4.746, 17.102], [0.644, 10.496, 15.106], [1.276, 2.311, 15.029], [7.058, 5.012, 15.054]]}, "structure_after_r2SCAN": {"cell_angstrom": [10.5, 10.5, 30.0], "elements": "Si O O O O Si O Si O O O O O O O O Si O O O O Si Si O Si Si Si Si O O O O O O O O O Si O O O Si Si O O O Si O Si Si Si Si O O Si O O O O O O O Si Si O O Si Si O Si O O O O O O O Hf O O O O O O Hf Hf Hf Hf Hf Hf Hf O O Hf Hf Hf Hf Hf Hf Hf Hf Hf Hf O O O O O Hf O O O Hf O O Hf O O O O O O O O O O O O O Hf O O Hf O O O O O Hf O O O O O O O Ta O O La La O O O O O O O Ta O O La O Ta Ta O La O", "tags": "000001100110010111111111100010001000000110111110011101001001010011111110221112121112121112222121111112212212211121221112221222122211222211122112111111111111111111111111", "positions_angstrom": [[9.438, 1.567, 7.527], [3.667, 6.087, 7.686], [10.252, 8.343, 5.906], [7.912, 2.169, 7.68], [0.241, 3.894, 8.808], [-0.031, 5.7, 16.794], [3.127, 0.464, 18.68], [0.986, 3.529, 7.435], [6.335, 0.138, 7.441], [6.898, 6.021, 11.754], [6.304, 1.291, 11.942], [3.45, 8.221, 9.21], [4.907, 9.695, 5.55], [1.453, 1.623, 11.189], [9.073, 8.654, 8.406], [-0.01, 4.133, 13.698], [3.026, 6.844, 13.423], [5.953, 3.754, 11.119], [0.325, 4.948, 11.113], [2.582, 7.767, 14.694], [3.543, 10.369, 11.672], [6.262, 7.187, 10.778], [3.029, 0.164, 17.094], [1.837, 5.803, 13.052], [9.886, 4.82, 9.797], [6.342, 1.71, 7.796], [2.511, 9.424, 8.62], [1.383, 8.343, 6.11], [8.186, 8.571, 13.016], [2.467, 2.821, 7.557], [5.47, 8.047, 7.49], [5.261, 2.635, 6.98], [4.975, 4.121, 16.404], [9.355, 0.16, 6.746], [1.267, 4.969, 6.76], [10.402, 2.577, 6.671], [9.43, 6.233, 9.146], [3.481, 10.419, 5.961], [10.253, 1.352, 8.921], [1.544, 10.125, 9.703], [5.335, 6.464, 9.669], [2.72, 5.62, 6.44], [2.94, 1.38, 11.816], [8.444, 4.211, 10.278], [5.964, 1.792, 9.345], [5.531, 8.403, 11.514], [0.37, 5.337, 12.664], [7.583, 8.795, 6.161], [6.082, 9.27, 6.626], [5.575, 2.182, 10.832], [4.235, 9.056, 12.3], [9.032, 7.7, 9.664], [2.229, 6.995, 5.676], [9.728, 0.346, 11.333], [9.071, 9.065, 6.817], [2.196, 9.582, 5.391], [9.566, 6.291, 12.972], [1.453, 8.596, 7.716], [3.56, 4.339, 5.773], [7.493, 7.86, 10.049], [3.37, 10.364, 7.602], [9.912, 8.0, 10.99], [4.518, 7.212, 8.499], [3.714, 2.834, 6.46], [4.576, 0.074, 16.574], [7.926, 3.768, 12.773], [9.584, 7.916, 12.586], [7.346, 4.473, 11.43], [2.978, 1.914, 13.34], [0.415, 0.693, 10.289], [3.969, 2.292, 10.963], [3.457, 1.497, 5.53], [0.107, 9.793, 22.396], [3.611, 2.019, 22.604], [8.99, 2.381, 14.986], [8.885, 8.668, 20.797], [1.822, 8.664, 20.66], [7.11, 0.546, 23.985], [5.377, 3.474, 20.71], [7.106, 9.792, 22.398], [6.285, 1.952, 15.032], [1.024, 4.514, 16.556], [1.882, 3.42, 20.743], [5.358, 6.953, 24.416], [7.105, 4.685, 20.303], [3.609, 0.545, 23.984], [8.812, 2.165, 18.981], [6.96, 10.039, 20.334], [6.613, 5.066, 17.002], [1.858, 8.384, 22.881], [8.859, 3.137, 22.9], [8.856, 4.511, 24.37], [1.859, 1.696, 24.42], [8.84, 7.432, 19.236], [5.358, 8.383, 22.88], [0.084, 10.056, 20.284], [1.695, 2.017, 19.087], [3.676, 9.929, 20.326], [5.483, 7.314, 18.978], [3.812, 4.645, 20.222], [1.84, 7.554, 18.806], [7.107, 5.803, 23.995], [3.608, 5.804, 23.995], [5.384, 8.607, 20.763], [8.857, 6.952, 24.416], [5.357, 9.758, 24.348], [7.257, 9.846, 15.307], [1.856, 4.511, 24.369], [5.359, 3.135, 22.901], [6.023, 6.962, 16.74], [2.508, 6.46, 17.227], [2.974, 3.584, 18.476], [0.108, 5.802, 23.994], [7.27, 6.126, 18.762], [3.606, 4.543, 22.416], [0.109, 0.546, 23.984], [5.339, 0.572, 20.179], [5.413, 6.016, 20.574], [1.944, 5.928, 20.025], [0.107, 4.544, 22.414], [5.358, 4.511, 24.369], [7.108, 4.545, 22.414], [4.553, 5.482, 18.4], [0.108, 2.021, 22.605], [8.861, 9.756, 24.349], [1.857, 6.952, 24.414], [4.832, 9.244, 13.771], [3.608, 7.267, 22.599], [0.107, 7.266, 22.597], [8.858, 8.382, 22.881], [8.992, 5.93, 20.571], [8.758, 3.349, 20.729], [1.86, 3.135, 22.901], [8.859, 1.695, 24.422], [7.108, 7.266, 22.598], [7.11, 2.021, 22.606], [2.152, 9.309, 16.834], [2.914, 3.966, 15.159], [0.202, 4.77, 20.267], [5.361, 1.696, 24.423], [1.859, 9.758, 24.349], [0.027, 3.367, 18.855], [0.031, 8.592, 18.809], [3.603, 9.792, 22.396], [3.131, 7.865, 12.179], [2.218, 1.537, 16.777], [6.39, 0.631, 16.274], [7.391, 3.673, 18.485], [7.151, 8.658, 18.83], [4.82, 3.634, 14.02], [6.274, 7.672, 14.496], [3.713, 8.351, 18.894], [9.021, 5.103, 16.249], [10.354, 6.081, 18.395], [4.422, 6.102, 13.748], [7.49, 1.065, 17.739], [0.046, 7.216, 16.098], [8.65, 0.681, 20.336], [1.032, 8.676, 15.26], [0.319, 8.423, 13.467], [0.028, 0.902, 18.705], [8.11, 0.484, 13.019], [1.77, 0.718, 20.647], [8.687, 4.084, 14.512], [3.133, 4.706, 16.934], [0.55, 10.446, 15.014], [1.204, 2.243, 14.861], [6.954, 4.909, 14.934]]}, "run_times": ["melt and quench of 2 cells with the learned potential PET-MAD, 64 runs (168 atoms): 2,310 to 6,753 s each on 4 vCPUs (AMD EPYC, Intel Xeon).", "r²SCAN relaxation, 128 runs (168 atoms): 128 to 709 s each on 16 vCPUs (AMD EPYC, Intel Xeon).", "HSE06 single point, 4 runs (168 atoms): 451 to 754 s each on 16 vCPUs (AMD EPYC)."]}